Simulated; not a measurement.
{"formula": "InCl", "space_group": "P2_13", "property": "relaxed structure and ground state", "method": {"name": "MS2", "program": "VASP 6.6.1", "in_general": "The crystal is relaxed with density functional theory in VASP, a plane-wave PAW code, using MS2, a meta-GGA functional, with spin. DFT starts from a learned potential's guess (PET-MAD or PET-OMat) where that lies near the starting structure, and from the starting structure too where the guess goes far. A few collinear magnetic orders are tried wherever a moment survives, and the relaxation keeps the starting symmetry unless such an order lowers it. All this is at 0 K, for perfectly ordered crystals, without zero-point energy, spin–orbit coupling, a Hubbard U or long-range dispersion forces. VASP gives the energies, forces and stresses, and our own optimiser moves the atoms and the cell, with the stress corrected for the finite cutoff. In our tests, runs on one structure settled in states up to 0.17 eV per atom apart, and volumes were up to 8% too small."}, "structure": {"cell": {"a": 12.194}, "sites": [["In", "4a", 0.0344, 0.0344, 0.0344], ["In", "4a", 0.464, 0.464, 0.464], ["In", "12b", 0.0335, 0.7516, 0.7829], ["In", "12b", 0.0317, 0.7488, 0.2853], ["Cl", "4a", 0.206, 0.206, 0.206], ["Cl", "4a", 0.8007, 0.8007, 0.8007], ["Cl", "12b", -0.0005, 0.3021, 0.9455], ["Cl", "12b", 0.0096, 0.3029, 0.4408]], "relaxed_in": "MS2", "starting_structure": "a measured one from the Crystallography Open Database", "before_relaxation": {"space_group": "P2_13", "cell": {"a": 12.368}, "sites": [["In", "4a", 0.032, 0.032, 0.032], ["In", "4a", 0.469, 0.469, 0.469], ["In", "12b", 0.028, 0.752, 0.778], ["In", "12b", 0.0292, 0.7487, 0.2788], ["Cl", "4a", 0.2029, 0.2029, 0.2029], ["Cl", "4a", 0.7983, 0.7983, 0.7983], ["Cl", "12b", 0.004, 0.304, 0.9472], ["Cl", "12b", 0.0097, 0.3025, 0.45]]}}, "values": {"volume_Å3_per_atom": 28.33, "density_g_per_cm3": 4.4, "formation_energy_eV_per_atom": -0.818, "band_gap_eV": 2.23, "least_direct_gap_eV": 2.23, "magnetic_order": "none"}, "measured": ["Measured at an unlisted temperature: a = 12.368 Å (Acta Crystallographica 20, 905, 1966; COD 2310999). The relaxed volume is 4.2% smaller. In the measured cell, the relaxed fractional coordinates put every atom within 0.12 Å of its measured place."], "notes_on_the_results": {"notes": ["Relaxed InCl: space group P2_13, 64 atoms in the primitive cell, 28.33 Å³ per atom, 4.40 g/cm³", "Neighbours: In1 and In3 have 6 Cl (3 at 2.88 to 2.94 and 3 at 3.35 to 3.54 Å) and 3 In at 3.43 to 3.51 Å [more Cl from 3.62 Å]. In2 has 3 Cl at 2.89 Å and 3 In at 3.43 Å. In4 has 6 Cl at 2.88 to 3.50 Å and 3 In at 3.51 Å [1 more Cl at 4.11 Å]. Cl1 has 6 In (3 at 2.95 and 3 at 3.35 Å). Cl2 and Cl4 have 3 In at 2.88 to 2.94 Å. Cl3 has 6 In at 2.88 to 3.47 Å.", "Formation energy: −0.818 eV per atom, from tetragonal In (space group I4/mmm) and Cl₂ molecules.", "Magnetism: no moments survive from a start with parallel spins.", "Band gap (MS2): 2.23 eV, direct, at a point near k = (0.22, 0, 0.17). Here k is in the reciprocal axes of the conventional cell."]}, "run_times": {"this_calculation": ["The learned potential PET-MAD, first guess at the structure, which DFT may not use (64 atoms): 14 s on 4 vCPUs (AMD EPYC).", "VASP, MS2 single point (64 atoms, 4 k-points, spin-polarised, light settings): 34 min on 16 vCPUs (Intel Xeon).", "The learned potential PET-OMat, finite-difference Hessian to precondition DFT's relaxation, 2 runs (64 atoms): 15 to 20 s each on 4 vCPUs (AMD EPYC).", "VASP, MS2 relaxation (64 atoms, 4 k-points, 5 steps): 61 min on 16 vCPUs (Intel Xeon).", "VASP, MS2 relaxation (64 atoms, 3×3×3 k-mesh, 3 steps): 59 min on 32 vCPUs (AMD EPYC).", "VASP, MS2 single point with band energies (64 atoms, 2×2×2 k-mesh, bands at 51 k-points): 5.4 h on 16 vCPUs (AMD EPYC).", "Together these used 144 vCPU-hours."]}}